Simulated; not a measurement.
{"formula": "C4H12Cl2CuN20", "space_group": "P4nc", "property": "effective masses", "method": {"name": "r²SCAN+rVV10 without spin–orbit coupling or phonons, as the bare bands' conductivity masses, averaged over each edge's carriers at 300 K", "program": "The DFT code and BoltzTraP2 26.3.1", "known_error": "We have no test on magnets or on crystals of molecules or on bands as narrow as its electrons', whose masses depend strongly on the functional, and whose real carriers often hop as small polarons."}, "notes": ["A carrier's mass is the harmonic mean over directions.", "The distance to the next band is the least at one k-point, among the states within 0.1 eV of the edge.", "A density-of-states mass is that of one band with both spins which would hold as many carriers.", "Spin–orbit coupling splits a degenerate valence top, and can make the holes' density-of-states mass lighter.", "The moments are held in their order, which a real crystal may have lost at 300 K. Another order, even of nearly the same energy, can halve or double a heavy mass.", "Values are capped at 50 mₑ. A heavier mass is only rough, and the interpolation's noise can make it far too light.", "Coordinates of k are in the reciprocal axes of the conventional cell.", "The remaining notes are on the crystal's structure and ground state.", "r²SCAN binds monovalent Cu in halides too weakly against divalent Cu and the metal, by 0.3 to 0.5 eV for each Cu atom in our tests against measurement. So it makes the real CuCl, CuBr and CuI unstable, and halides with less Cu too stable.", "Without a U, the gap in r²SCAN+rVV10 of a compound with moments on an open d shell can be several times too narrow.", "r²SCAN+rVV10 can choose the wrong magnetic order, or give one to a crystal that really has none."], "caution": "Some of these results are doubtful; see the notes after them.", "values": {"electron_mass_mₑ": "over 50", "electron_masses_by_direction_mₑ": {"in the ab plane": "over 50", "along c": "over 50"}, "electron_density_of_states_mass_mₑ": 14, "effective_density_of_conduction_states_at_300_K_per_cm3": 1.3e+21, "conduction_bottom_at": "Γ", "distance_to_the_next_conduction_band_of_its_spin_eV": 0.0, "distance_to_the_conduction_bottom_of_the_other_spin_eV": 2.03, "hole_mass_mₑ": 1.5, "hole_masses_by_direction_mₑ": {"in the ab plane": "over 50", "along c": 0.52}, "hole_density_of_states_mass_mₑ": 5.9, "effective_density_of_valence_states_at_300_K_per_cm3": 3.6e+20, "valence_top_at": "A", "distance_to_the_next_valence_band_of_its_spin_eV": 0.0, "distance_to_the_valence_top_of_the_other_spin_eV": 0.41}, "structure": {"cell": {"a": 9.397, "c": 8.697}, "sites": [["Cu", "2a", 0, 0, -0.0029], ["C", "8c", 0.2203, 0.2312, 0.0614], ["N", "8c", 0.0651, 0.2897, 0.8872], ["N", "8c", 0.1037, 0.1855, 0.9871], ["N", "8c", 0.1055, 0.3489, 0.3957], ["N", "8c", 0.139, 0.2518, 0.5041], ["N", "8c", 0.1622, 0.7029, 0.1662], ["H", "8c", 0.0752, 0.7459, 0.2167], ["H", "8c", 0.0736, 0.1684, 0.5314], ["H", "8c", 0.1215, 0.7105, 0.7223], ["Cl", "2a", 0, 0, 0.2923], ["Cl", "2a", 0, 0, 0.6813]], "relaxed_in": "r²SCAN+rVV10", "starting_structure": "a measured one from the Crystallography Open Database"}, "ground_state": {"method": "r²SCAN+rVV10", "program": "dft", "energy_above_hull_meV_per_atom": 229, "magnetic_order": "ferromagnetic", "kind_of_order_is_decided_in_this_method": false}, "notes_on_the_results": {"notes": ["The conduction band comes within 0.02 eV of its bottom at a point near k = (0, 0, 0.47) too.", "Electrons, whose edge lies at Γ: 130 mₑ in the ab plane and 1700 along c, with a harmonic mean of 190. Their band comes within 0.02 eV of that edge at a point near k = (0, 0, 0.47), where the gap counts as direct. Their density-of-states mass, that of one band with both spins which would hold as many carriers as all their valleys do, is 13.9 mₑ. At the edge's own wavevector, the next band of its spin lies 0.01 eV higher. Among the states within 0.1 eV of the edge, that vertical distance falls to zero. The other spin's edge lies about 2.03 eV higher.", "The valence band comes within 0.02 eV of its top at a point near k = (0, 0, 0.47) too.", "Holes, whose edge lies at A: 330 mₑ in the ab plane and 0.52 along c, with a harmonic mean of 1.54. Their band comes within 0.02 eV of that edge at a point near k = (0, 0, 0.47), where the gap counts as direct. Their density-of-states mass, that of one band with both spins which would hold as many carriers as all their valleys do, is 5.90 mₑ. Two bands of one spin meet at the edge, to within 5 meV. The other spin's edge lies about 0.41 eV lower.", "The gap of these bands, 1.39 eV, is well under HSE06's, 3.74, but HSE06 can overstate the gaps of such compounds, so either may be the nearer.", "The remaining notes are on the crystal's structure and ground state.", "The magnetic order is undecided, since the lowest states are too close to rank with confidence. The spins lie 7.9 Å or more apart and hardly couple, so they would be paramagnetic at all but the lowest temperatures."]}, "run_times": {"this_property": ["r²SCAN+rVV10 single point with band energies, 6 runs (78 atoms, 54 k-points, spin-polarised): from 63 s (bands at 1 k-point) to 7.6 min (bands at 320 k-points) on 16 vCPUs, summing to 27 min.", "BoltzTraP2, band interpolation and Boltzmann transport (78 atoms, 6 bands, 333 irreducible k-points): 3 s on 4 vCPUs (AMD EPYC).", "Together these used 7.3 vCPU-hours."]}}